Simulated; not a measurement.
{"formula": "Mo2OsB2", "space_group": "Pnnm", "property": "plasma frequency and Fermi velocity", "method": {"name": "r²SCAN", "program": "The DFT code and BoltzTraP2 26.3.1", "known_error": "In our tests on 28 metals, its plasma frequencies missed the measured ones by 13% in the median and were mostly too high, most of all in the magnets Fe and FeSn, at 1.7 and 2.6 times the measured."}, "notes": ["BoltzTraP2 interpolated the bands from 7500 irreducible k-points. The sums over the Fermi surface are at 300 K, without spin–orbit coupling. The plasma frequency is Drude's, unscreened. All electrons are taken to have one mean free path λ, which isn't calculated. Correlations that make electrons heavier are left out."], "values": {"plasma_frequency_eV": 3.77, "rms_fermi_velocity_1e5_m_per_s": 3.24, "resistivity_times_mean_free_path_1e-16_ohm_m2": 12.6, "lowest_plasma_frequency_eV": 3.21, "highest_plasma_frequency_eV": 4.33, "resistivity_times_mean_free_path_along_best_axis_1e-16_ohm_m2": 9.57, "resistivity_times_mean_free_path_along_worst_axis_1e-16_ohm_m2": 17.6}, "structure": {"cell": {"a": 7.539, "b": 9.607, "c": 3.063}, "sites": [["Mo", "4g", 0.0759, 0.1392, 0], ["Mo", "4g", 0.3074, 0.8687, 0], ["Os", "4g", 0.1184, 0.6064, 0], ["B", "4g", 0.3782, 0.2664, 0], ["B", "4g", 0.3855, 0.4602, 0]], "relaxed_in": "r²SCAN", "starting_structure": "a calculated one from the Materials Project"}, "ground_state": {"method": "r²SCAN", "program": "dft", "energy_above_hull_meV_per_atom": 50, "magnetic_order": "none"}, "notes_on_the_results": {"notes": ["The plasma frequency is 4.33 eV along c, 3.70 along b and 3.21 along a, with a root mean square of 3.77. On their own k-mesh, these sums have 0.58 states per eV and atom at the Fermi level.", "The resistivity times λ is 9.57 × 10⁻¹⁶ Ω m² along c, 12.9 along b and 17.6 along a, with a harmonic mean of 12.6."]}, "run_times": {"this_property": ["r²SCAN single point with band energies, 22 runs (20 atoms, 216 k-points): from 17 s (bands at 75 k-points) to 51 s (bands at 937 k-points) on 16 vCPUs, summing to 12 min.", "BoltzTraP2, band interpolation and Boltzmann transport, 5 runs (20 atoms): from 4 s (11 bands, 75 irreducible k-points) to 76 s (14 bands, 2,888 irreducible k-points) on 4 vCPUs (AMD EPYC), summing to 1.7 min.", "BoltzTraP2, band interpolation and Boltzmann transport (20 atoms, 14 bands, 7,500 irreducible k-points): 3.6 min on 32 vCPUs (AMD EPYC).", "Together these used 5.3 vCPU-hours."]}}